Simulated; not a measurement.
{"formula": "InGaTeSe", "space_group": "P3m1", "property": "piezoelectric response", "method": {"name": "r²SCAN+rVV10, from the Berry phases and stresses of strained cells, the Born charges and the vibrations at Γ, at 0 K, with the response to a field in r²SCAN", "program": "dft", "known_error": "In our tests of r²SCAN on three crystals like wurtzite, d₃₃ was 2 to 20% from the measured one, and a soft crystal's coefficients, or those whose electrons' and atoms' parts largely cancel, can be much further off."}, "notes": ["The coefficients are the independent ones of one domain, in Voigt's notation, with x along a and y in the plane of a and b. e is for a held strain, and d for a free crystal. Both change sign in the inverted crystal.", "The values leave out spin–orbit coupling."], "caution": "Some of these results are doubtful; see the notes after them.", "structure": {"cell": {"a": 4.052, "c": 8.402}, "sites": [["In", "1a", 0, 0, 0], ["Ga", "1a", 0, 0, 0.3099], ["Te", "1b", "1/3", "2/3", 0.8202], ["Se", "1c", "2/3", "1/3", 0.4328]], "relaxed_in": "r²SCAN+rVV10", "starting_structure": "a calculated one from the Alexandria database"}, "values": {"largest_longitudinal_e_C_per_m2": 0.35, "largest_longitudinal_d_pC_per_N": 9.4, "largest_shear_d_pC_per_N": 20.2, "size_of_hydrostatic_d_pC_per_N": 0.5, "largest_longitudinal_g_mV_m_per_N": 87.8, "largest_thickness_coupling_k2_percent": 1.6, "largest_shear_thickness_coupling_k2_percent": 2.9, "largest_clamped_film_e31f_C_per_m2": 0.5, "largest_harvesting_figure_GPa": 2.3, "e_C_per_m2": {"e15": 0.03, "e22": 0.33, "e31": -0.26, "e33": 0.1}, "d_pC_per_N": {"d15": 12.5, "d22": 8.0, "d31": -4.2, "d33": 8.0}, "elastic_constants_GPa": {"C11": 69.6, "C12": 18.5, "C13": 13.8, "C33": 27.2, "C44": 10.0, "C14": 5.7}}, "ground_state": {"method": "r²SCAN+rVV10", "program": "dft", "energy_above_hull_meV_per_atom": 97, "magnetic_order": "none"}, "notes_on_the_results": {"notes": ["The longitudinal e is largest in size along (x, y, z) = (0.00, −0.99, 0.17), at −0.35 C/m². Of that, −0.16 comes from the electrons with the atoms held, and −0.19 from the atoms' shifts, to which the vibration at 152 cm⁻¹ (51% In and 48% Te, by kinetic energy) gives −0.38.", "A plate's most nearly longitudinal thickness vibration has a coupling k² of up to 1.6%, with the plate's normal along (x, y, z) = (0.00, −0.94, 0.33). Along it, the static permittivity with the cell held is 12.7, and the stiffness against stretching is 69 GPa. A shear thickness vibration's k² is up to 2.9%, with the normal along a. Its motion is along (x, y, z) = (0.00, 0.96, 0.30), with an e of 0.31 C/m² in size and a stiffness at zero field of 27.4 GPa. The static permittivity along that normal is 13.1.", "In a film that its substrate holds in the plane, the transverse coefficient e₃₁,f, which is the charge on its faces for a stretch in the plane, is up to 0.50 C/m² in size, with the film's normal along (x, y, z) = (0.00, 0.91, 0.41). With that normal, e₃₁,f is −0.50 C/m² for a stretch along (x, y, z) = (1.00, 0.00, 0.00), against −0.03 for one across that. Of the −0.50, −0.31 comes from the electrons with the atoms held, and −0.19 from the atoms' shifts, to which the vibration at 174 cm⁻¹ (51% Ga and 49% Se, by kinetic energy) gives −0.17. The harvesting figure e₃₁,f²/ε is up to 2.3 GPa, with the normal along (x, y, z) = (0.00, 0.82, 0.57), where the film's relative permittivity is 12.1.", "In size, the largest longitudinal d is 9.4 pC/N, along (x, y, z) = (0.00, 0.93, 0.37). The largest voltage coefficient g of a plate with electrodes on its faces, which is d over the free crystal's permittivity, both along its normal, is 87.8 mV m/N, along c. The largest shear coefficient of any cut is 20.2 pC/N in size, with the field along a, and the shear in a plane that contains the field. The hydrostatic coefficient, which is the polarisation that an equal pressure on all sides gives, is 0.5 pC/N in size. For a field along the polar axis, in whichever sense gives the larger result, the least of the three principal strain coefficients is −4.2 pC/N.", "A run warned that its k-mesh is coarse for the Berry phase, since the states at two neighbouring points overlap by only 0.77. So e and the figures that follow from it may be off, by an amount that we haven't tested.", "The remaining notes are on the crystal's structure and ground state.", "In r²SCAN+rVV10, a gap as narrow as this crystal's is often half the real one, or less."]}, "run_times": {"this_property": ["r²SCAN+rVV10 finite-difference Γ-point phonons with their ground state (4 atoms, 405 k-points): 38 s on 16 vCPUs (Intel Xeon).", "r²SCAN DFPT permittivity and Born charges with their ground state (4 atoms, 405 k-points, 700-point k-mesh for the density and further k-points of its own for the field's response): 45 s on 16 vCPUs (Intel Xeon).", "r²SCAN+rVV10 single point with Berry-phase polarisation, 5 runs (4 atoms, 726 k-points): 25 to 53 s each on 4 vCPUs (Intel Xeon), summing to 3.6 min.", "Together these used 37 vCPU-minutes."]}}